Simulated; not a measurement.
{"formula": "Na2Re3S6", "space_group": "C2/c", "property": "spin–orbit splittings at the band edges", "method": {"name": "r²SCAN with spin–orbit coupling", "program": "dft", "known_error": "In our tests on 11 semiconductors with no atom heavier than tellurium, r²SCAN's split-off energies were typically 5% under the measured ones (in Carrier and Wei, arXiv:cond-mat/0403409), while its gaps are usually too narrow, and its spin splittings have had only one test against measurement (Sakano et al., arXiv:1205.3005)."}, "notes": ["The bands, and so the gap, were made self-consistent with spin–orbit coupling, with no atom moved.", "The crystal has an inversion, which with time reversal keeps every level twofold, so no band's spins are split.", "Coordinates of k are in the reciprocal axes of the conventional cell.", "The remaining notes are on the crystal's structure and ground state.", "The gap in r²SCAN is typically 20 to 30% too narrow, by our tests."], "caution": "Some of these results are doubtful; see the notes after them.", "structure": {"cell": {"a": 15.911, "b": 9.674, "c": 11.563, "beta": 93.12}, "sites": [["Na", "4e", 0, 0.089, 0.25], ["Na", "4e", 0, 0.7163, 0.25], ["Na", "8f", 0.1262, 0.2634, 0.0037], ["Re", "8f", 0.1566, 0.3562, 0.468], ["Re", "8f", 0.2024, 0.1075, 0.4118], ["Re", "8f", 0.2021, 0.1798, 0.6299], ["S", "8f", 0.0331, 0.499, 0.4237], ["S", "8f", 0.0727, 0.1553, 0.5081], ["S", "8f", 0.1345, 0.0891, 0.8021], ["S", "8f", 0.1625, 0.2799, 0.2694], ["S", "8f", 0.1628, 0.4129, 0.6695], ["S", "8f", 0.2523, 0.4554, 0.9316]], "relaxed_in": "r²SCAN", "starting_structure": "a measured one from the Crystallography Open Database"}, "values": {"r²SCAN_gap_without_the_coupling_eV": 1.69, "r²SCAN_gap_with_the_coupling_eV": 1.65, "valence_top_at": "zone-boundary point k = (1, 0, 0)", "conduction_bottom_at": "zone-boundary point k = (1, 0, 0)", "valence_spin_splitting_meV": 0, "valence_spin_splitting_coefficient_α_eV_Å": 0, "conduction_spin_splitting_meV": 0, "conduction_spin_splitting_coefficient_α_eV_Å": 0}, "ground_state": {"method": "r²SCAN", "program": "dft", "energy_above_hull_meV_per_atom": 0, "magnetic_order": "none"}, "notes_on_the_results": {"notes": ["Without the coupling, the valence edge at the zone-boundary point k = (1, 0, 0) has three levels within 144 meV. With it, the second pair of levels there lies 104 meV lower than the first, and the third 168 meV lower. The closest fit to one threefold level has a split-off energy of 73 meV. That doesn't count as a value, since without the coupling another level lies 383 meV lower, and the coupling here may be strong enough to mingle the two.", "Without the coupling, the conduction edge isn't a threefold level that lies clear of the other bands, so it gets no split-off energy."]}, "run_times": {"this_property": ["r²SCAN+SOC single point with band energies (44 atoms, 16 k-points, with a search for the band edges over many further k-points): 48 s on 16 vCPUs (AMD EPYC)."]}}